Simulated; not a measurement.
{"formula": "Zr2Pd2In", "space_group": "P4/mbm", "property": "Bader charges", "method": {"name": "r²SCAN, with Bader's analysis of the density", "program": "our DFT code", "known_error": "In our tests on over 100 crystals, our DFT code's and VASP's mean charges of an element differed by 0.01 e in the median, and by about 0.3 e at most, in perchlorates, where our DFT code's match a calculation with all the electrons."}, "notes": ["A Bader charge is not an oxidation state: in a salt it's usually smaller, and in an alloy it also counts how the atoms share the space.", "Our own script averages the atoms' charges, and gives any maximum of the density on a bond between two like atoms of a non-metal or metalloid to those atoms.", "Electrons between the atoms, as in an electride, count as an atom's unless the density has a maximum there."], "structure": {"cell": {"a": 7.523, "c": 3.414}, "sites": [["Zr", "4g", 0.1701, 0.6701, 0], ["Pd", "4h", 0.3714, 0.8714, 0.5], ["In", "2b", 0, 0, 0.5]], "relaxed_in": "r²SCAN", "starting_structure": "a calculated one from the Open Quantum Materials Database"}, "values": {"mean_charges_e": {"Zr": 1.63, "Pd": -1.48, "In": -0.3}, "mean_basin_volumes_Å3": {"Zr": 14.5, "Pd": 22.1, "In": 23.4}}, "ground_state": {"method": "r²SCAN", "program": "our DFT code", "energy_above_hull_meV_per_atom": 9, "magnetic_order": "none"}, "notes_on_the_results": {"notes": ["The remaining notes are on the crystal's structure and ground state.", "The crystal lies 9 meV per atom above another structure of this formula, one from the Materials Project in space group P4_2/mnm."]}, "run_times": {"this_property": ["Our DFT code, r²SCAN single point with Bader charges (10 atoms, 450 k-points): 29 s on 4 vCPUs (AMD EPYC)."]}}